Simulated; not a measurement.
{"formula": "CaSn(PO4)2", "space_group": "C2/m", "property": "dielectric response", "method": {"name": "r²SCAN perturbation theory, at 0 K", "program": "dft", "known_error": "In our tests against measurements, in r²SCAN, electronic permittivities of main-group and closed-shell compounds were typically 4% too high (65 crystals)."}, "notes": ["The indices and the reflectance, at normal incidence, hold well below the gap and above the vibrations, and the polarisability is by Clausius and Mossotti's relation. A single permittivity is a mean over directions, and the single index and the reflectance follow from the mean electronic permittivity. The principal indices are listed lowest first, and the birefringence is their spread.", "Tensors have x along a and y in the plane of a and b, and a Born tensor is that of the atom at its site's listed position, with a row for each direction of the field. An element's sites are numbered in the structure's order.", "The listed frequencies are harmonic, at Γ and transverse, with each degenerate set given once. Stability away from Γ wasn't calculated.", "The values leave out spin–orbit coupling.", "The remaining notes are on the crystal's structure and ground state.", "The gap in r²SCAN is typically 20 to 30% too narrow, by our tests."], "caution": "Some of these results are doubtful; see the notes after them.", "structure": {"cell": {"a": 7.995, "b": 5.278, "c": 7.177, "beta": 91.45}, "sites": [["Ca", "2a", 0, 0, 0], ["Sn", "2c", 0, 0, 0.5], ["P", "4i", 0.3613, 0, 0.7274], ["O", "4i", 0.247, 0, 0.5527], ["O", "4i", 0.2791, 0, 0.9124], ["O", "8j", 0.0257, 0.2588, 0.2861]], "relaxed_in": "r²SCAN", "starting_structure": "a calculated one, made by putting other elements into a structure from the Materials Project or the Crystallography Open Database and relaxing it with the learned potential PET-OMat"}, "values": {"static_permittivity": null, "electronic_permittivity": 2.83, "ionic_permittivity": null, "refractive_index": 1.68, "principal_refractive_indices": [1.665, 1.682, 1.698], "birefringence": 0.033, "reflectance_below_the_gap": 0.065, "electronic_polarisability_Å3_per_formula_unit": 13.7, "static_permittivity_tensor": null, "electronic_permittivity_tensor": [[2.84, 0, -0.06], [0, 2.83, 0], [-0.06, 0, 2.82]], "born_charges_e": [{"site": "Ca", "mean": 2.57, "tensor": [[2.54, 0, 0.06], [0, 2.27, 0], [-0.35, 0, 2.89]]}, {"site": "Sn", "mean": 4.2, "tensor": [[4.35, 0, -0.52], [0, 4.42, 0], [0.43, 0, 3.82]]}, {"site": "P", "mean": 3.6, "tensor": [[3.54, 0, 0.47], [0, 3.95, 0], [-0.41, 0, 3.3]]}, {"site": "O1", "mean": -1.69, "tensor": [[-2.26, 0, -0.93], [0, -1.14, 0], [-0.6, 0, -1.67]]}, {"site": "O2", "mean": -1.63, "tensor": [[-1.75, 0, 0.41], [0, -1.21, 0], [0.64, 0, -1.92]]}, {"site": "O3", "mean": -1.83, "tensor": [[-1.49, -0.79, 0.14], [-0.78, -2.47, 0.29], [0.17, 0.29, -1.53]]}], "infrared_active_frequencies_cm-1": [23, 133, 149, 185, 212, 269, 270, 278, 386, 433, 478, 535, 560, 652, 937, 957, 1048, 1152], "permittivity_that_each_adds": null, "other_optical_frequencies_cm-1": [151, 158, 217, 229, 301, 374, 422, 487, 540, 555, 668, 915, 954, 1029, 1219], "highest_polar_longitudinal_frequency_cm-1": 1233}, "ground_state": {"method": "r²SCAN", "program": "dft", "energy_above_hull_meV_per_atom": 2, "magnetic_order": "none"}, "notes_on_the_results": {"notes": ["The static permittivity is too unsure to count as a result. A polar vibration, at 23 cm⁻¹, is too near zero to tell whether the crystal would distort, since for such a vibration a real frequency under 27 cm⁻¹ can't be told from an imaginary one. As calculated, the static permittivity would be 78.6 along b, and from 6.54 to 6.90 in the plane of a and c, with a mean of 30.7. The polar vibrations' mean frequency, weighted by what each adds and taken over inverse squares, is only roughly 25 cm⁻¹.", "The lowest optical vibration's kinetic energy is 51% Ca and 46% O, and the highest one's 57% O and 43% P.", "The structure's symmetry forbids piezoelectricity."]}, "run_times": {"this_property": ["r²SCAN DFPT Γ-point phonons, permittivity and Born charges with their ground state (12 atoms, 60 k-points, further k-points of its own for the field's response): 19 s on 16 vCPUs (AMD EPYC)."]}}